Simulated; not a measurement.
{"formula": "Rh2Ga", "space_group": "I4/mmm", "property": "Bader charges", "method": {"name": "r²SCAN, with Bader's analysis of the density", "program": "our DFT code", "known_error": "In our tests on over 100 crystals, our DFT code's and VASP's mean charges of an element differed by 0.01 e in the median, and by about 0.3 e at most, in perchlorates, where our DFT code's match a calculation with all the electrons."}, "notes": ["A Bader charge is not an oxidation state: in a salt it's usually smaller, and in an alloy it also counts how the atoms share the space.", "Our own script averages the atoms' charges, and gives any maximum of the density on a bond between two like atoms of a non-metal or metalloid to those atoms.", "Electrons between the atoms, as in an electride, count as an atom's unless the density has a maximum there."], "caution": "The crystal's structure or ground state is in some doubt; see the notes after the results.", "values": {"mean_charges_e": {"Rh": -0.34, "Ga": 0.68}, "mean_basin_volumes_Å3": {"Rh": 15.4, "Ga": 10.3}}, "structure": {"cell": {"a": 2.876, "c": 9.937}, "sites": [["Rh", "4e", 0, 0, 0.3452], ["Ga", "2a", 0, 0, 0]], "relaxed_in": "r²SCAN", "starting_structure": "a calculated one from the Alexandria database"}, "ground_state": {"method": "r²SCAN", "program": "our DFT code", "energy_above_hull_meV_per_atom": 78, "magnetic_order": "none"}, "notes_on_the_results": {"notes": ["The remaining notes are on the crystal's structure and ground state.", "The crystal lies 78 meV per atom above another structure of this formula, one from Alexandria in space group Pnma."]}, "run_times": {"this_property": ["Our DFT code, r²SCAN single point with Bader charges (3 atoms, 6,561 k-points): 29 s on 4 vCPUs (Intel Xeon)."]}}